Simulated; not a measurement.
{"formula": "NbOBr2Cl", "space_group": "C2", "property": "refractive index and optical absorption", "method": {"name": "r²SCAN+rVV10 by independent particles, moved to HSE06's gap, without excitons, local fields, phonons or spin–orbit coupling", "program": "dft", "known_error": "In our tests on 54 crystals with direct gaps over 1.2 eV, it missed the refractive index measured below the gap by 3% on average, while Abbe numbers were about a quarter too high, and absorption near the edge was often only half the measured."}, "notes": ["Local fields would lower the index and the absorption most for light polarised perpendicular to its chains.", "The onsets share the error of HSE06's gap. In our tests on 25 oxides of early transition metals to which it gave 2 to 4 eV, HSE06 missed the measured gap, mostly an edge of absorption, by 0.4 eV on average, and was usually too wide.", "Coordinates of k are in the reciprocal axes of the conventional cell.", "The remaining notes are on the crystal's structure and ground state.", "The gap of a halide in r²SCAN+rVV10 is typically 25 to 35% too narrow, by our tests."], "structure": {"cell": {"a": 12.923, "b": 3.888, "c": 11.196, "beta": 117.55}, "sites": [["Nb", "4c", 0.1232, 0, 0.1997], ["O", "4c", 0.1126, 0.5435, 0.1837], ["Br", "4c", 0.1095, 0.0598, 0.9517], ["Br", "4c", 0.0993, 0.0513, 0.4024], ["Cl", "4c", 0.1787, 0.5524, 0.7145]], "relaxed_in": "r²SCAN+rVV10", "starting_structure": "a calculated one from the Open Quantum Materials Database"}, "values": {"refractive_index_at_long_wavelengths": 2.2, "electronic_permittivity": 4.85, "refractive_index_at_589_nm": 2.34, "refractive_index_at_589_nm_by_polarisation": {"along b": 2.2, "at 47° from a": 2.3, "at 19° from c": 2.51}, "birefringence_at_long_wavelengths": 0.225, "birefringence_at_589_nm": 0.312, "abbe_number": 10, "onset_of_direct_absorption_at_1_per_μm_eV": 3.36, "onset_above_band_gap_eV": 0.27, "onset_of_direct_absorption_at_10_per_μm_eV": 3.46, "direct_absorption_at_589_nm_per_μm": 0, "efficiency_of_an_ideal_solar_cell_0.5_μm_thick_by_direct_absorption_percent": 2.1}, "ground_state": {"method": "r²SCAN+rVV10", "program": "dft", "energy_above_hull_meV_per_atom": 1, "magnetic_order": "none"}, "notes_on_the_results": {"notes": ["Every transition is moved up by 0.78 eV, which makes the least direct gap 3.11 eV, as in HSE06. The band gap in HSE06 is 3.09 eV, and without phonons nothing is absorbed between the two.", "The transition across r²SCAN+rVV10's least direct gap, at the zone-boundary point k = (1, 0, 0), is forbidden or nearly so: its Kane energy 2|p|²/m is under 0.01 eV. The first transition at that point whose mean Kane energy is 1 eV or more lies 0.96 eV higher.", "The polarisations' onsets lie close together: their spread, from where one reaches 1 per μm to where all do, is 0.05 eV.", "Up to 10 eV, the mean ε₂, smoothed by 0.1 eV, has peaks of 6.4 at 4.1 eV, 5.3 at 6.3 eV and 3.0 at 8.7 eV.", "Sunlight (AM1.5G) offers 1.4 mA/cm² above the band gap of 3.09 eV, of which a film 500 nm thick on a mirror, with no reflection at its front, absorbs 0.8. With only the radiative loss of a perfect absorber with that gap, a film's efficiency would be 2.1%."]}, "run_times": {"this_property": ["HSE06 single point with band energies (10 atoms, 36 k-points, bands at 4 k-points): 15 s on 16 vCPUs (Intel Xeon).", "r²SCAN+rVV10 single point with independent-particle optics (10 atoms, 80 k-points, 40-point k-mesh for the optics, 96 bands, k·p interpolation between the k-points): 70 s on 4 vCPUs (Intel Xeon).", "r²SCAN+rVV10 single point with independent-particle optics (10 atoms, 80 k-points, 1 k-point for the optics, 28 empty bands): 25 s on 4 vCPUs (AMD EPYC).", "Together these used 10 vCPU-minutes."]}}